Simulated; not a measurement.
{"material": "amorphous Hf₀.₈Al₀.₂O₁.₉ on Si", "family": "amorphous insulators on silicon, germanium and other cubic channels", "design": {"channel": "Si", "host": "Hf", "guest": "Al", "share": 0.2, "nitrogen": 0}, "what": "one periodic stack of amorphous Hf₀.₈Al₀.₂O₁.₉ and Si(001), with two interfaces", "formula": "Al8Hf32O92Si88", "method": "A stack is periodic, with two abrupt interfaces on Si(001), and has no native oxide, interlayer, hydrogen or fixed charge. The insulator has just enough extra anions to take the electrons of the faces' cut bonds. The insulator was melted and quenched between the faces by the learned potential PET-MAD, with every mass set to 25 u, under restraints that keep the channel whole, its back bonds free of anions, the anions apart and the film unpolarised. Then r²SCAN relaxed it for up to about eight steps at one k-point, with the channel's inner planes held, and lined up the two sides by the potentials at their atoms. The insulator's edges are medians over 6 cells of the glass alone, which PET-MAD quenched and r²SCAN relaxed. They are from PBE0 with 1/ε∞ of exact exchange, in one snapshot of PET-MAD's zero-point and 300 K vibrations. The channel's edges are HSE06's at r²SCAN's lattice, with the valence edge raised as spin–orbit coupling raises r²SCAN's. The code is our DFT code, but for the channel's lattice and spin–orbit shift and the glass's ε∞, which are VASP's.", "check_against_measurements": {"summary": "This method failed its check, against internal photoemission from one group on 12 channels and photoemission from seven groups on silicon. Between channels, a change in the insulator's conduction edge over the channel's valence edge was 0.68 eV off (root mean square), where 0.5 was allowed and predicting no change gives 0.70. A change of insulator was 0.69 eV off for electrons, against 0.64, and 0.87 for holes, against 0.92. Without silica, both were about twice as far off as predicting no change. Against internal photoemission, the conduction edges of insulators other than silica lay 0.5 eV too low on silicon, on average, and 0.5 eV too high on germanium. Barriers for holes were 0.7 eV too high on average, and Al₂O₃'s and HfO₂'s on silicon 0.9 to 2.3 eV too high. Nine of the alloy channels weren't compared, SiGe among them. The channel's gap, which the barrier for electrons subtracts, is unchecked, as are the density, the permittivity and the bonds.", "properties": {}}, "caveats": ["The potential feels no long-range field, and it sets where the ions near the interface end up, and so the interface's dipole. Melting eight pairs again in r²SCAN moved their mean barriers by up to 0.7 eV, and the standard errors leave that out.", "A stack has a gap if r²SCAN gives it over 0.3 eV at its one k-point. The others are averaged in, and the mean is unsound if they are the majority.", "By our own rule, a cell is partly crystallised if its cations' strongest Bragg peak is over half a perfect crystal's. Glassy ones have 0.15 to 0.4 of it, and some lie between.", "The hybrid's gaps of these glasses can miss those of real films by about 2 eV either way. Silica's is 9.9 eV against a measured 8.9 (Afanas'ev and Stesmans, 2000)."], "against_photoemission": "This very pair wasn't compared. In the check's HfO₂ on Si, the insulator's conduction edge over the channel's valence edge is 0.65 eV below the median of 3 series of measurements (whose values span 0.1 eV), and the barrier for holes is 1.12 eV above the median of 6 series of measurements (whose values span 0.6 eV). In the check's Hf₀.₉Si₀.₁O₂ on Si, the insulator's conduction edge over the channel's valence edge is 0.25 eV below one group's measured value, and the barrier for holes is 0.63 eV above one group's measured value. This design may miss by another amount.", "this_stack": {"electron_barrier_ev": 1.014, "hole_barrier_ev": 4.259, "r2scan_gap_at_one_k_point_ev": 1.185}, "mean_of_all_stacks": {"electron_barrier_ev": 1.448, "hole_barrier_ev": 3.825, "percent_with_a_gap": 100.0}, "partly_crystallised": false, "strongest_bragg_peak_of_the_cations": 0.212, "mean_atom_of_the_channel_faces": {"bonds_to_insulator_anions": 2.0, "bonds_to_insulator_cations": 0.0, "bonds_along_the_face": 0.0, "share_with_under_four_bonds": 0.0}, "largest_force_left_ev_angstrom": 0.091, "quench_ps": 13.8, "structure_from_learned_potential": {"lattice_angstrom": [[10.88, 0.0, 0.0], [0.0, 10.88, 0.0], [0.0, 0.0, 32.755]], "sites_fractional": [["Si", 0.017, 0.0157, 0.4183], ["Si", 0.2233, 0.2223, 0.4104], ["Si", 0.0232, 0.5283, 0.4182], ["Si", 0.228, 0.734, 0.4147], ["Si", 0.5051, 0.0374, 0.4144], ["Si", 0.7187, 0.2371, 0.4106], ["Si", 0.5297, 0.51, 0.4194], ["Si", 0.7227, 0.7345, 0.4219], ["Si", 0.1175, 0.3771, 0.3751], ["Si", 0.366, 0.1232, 0.3682], ["Si", 0.1188, 0.8742, 0.3738], ["Si", 0.3764, 0.6187, 0.3785], ["Si", 0.6225, 0.381, 0.3698], ["Si", 0.8696, 0.1196, 0.3762], ["Si", 0.6178, 0.8774, 0.379], ["Si", 0.8711, 0.6313, 0.3781], ["Si", 0.9934, 0.2493, 0.3335], ["Si", 0.2448, 0.992, 0.3304], ["Si", 0.9946, 0.7491, 0.333], ["Si", 0.2513, 0.4976, 0.334], ["Si", 0.4973, 0.2516, 0.3305], ["Si", 0.7467, 0.9952, 0.3339], ["Si", 0.4959, 0.7501, 0.335], ["Si", 0.7555, 0.5045, 0.3324], ["Si", 0.125, 0.125, 0.2906], ["Si", 0.375, 0.375, 0.2906], ["Si", 0.125, 0.625, 0.2906], ["Si", 0.375, 0.875, 0.2906], ["Si", 0.625, 0.125, 0.2906], ["Si", 0.875, 0.375, 0.2906], ["Si", 0.625, 0.625, 0.2906], ["Si", 0.875, 0.875, 0.2906], ["Si", 0.0, 0.0, 0.2491], ["Si", 0.25, 0.25, 0.2491], ["Si", 0.0, 0.5, 0.2491], ["Si", 0.25, 0.75, 0.2491], ["Si", 0.5, 0.0, 0.2491], ["Si", 0.75, 0.25, 0.2491], ["Si", 0.5, 0.5, 0.2491], ["Si", 0.75, 0.75, 0.2491], ["Si", 0.125, 0.375, 0.2076], ["Si", 0.375, 0.125, 0.2076], ["Si", 0.125, 0.875, 0.2076], ["Si", 0.375, 0.625, 0.2076], ["Si", 0.625, 0.375, 0.2076], ["Si", 0.875, 0.125, 0.2076], ["Si", 0.625, 0.875, 0.2076], ["Si", 0.875, 0.625, 0.2076], ["Si", 0.0, 0.25, 0.1661], ["Si", 0.25, 0.0, 0.1661], ["Si", 0.0, 0.75, 0.1661], ["Si", 0.25, 0.5, 0.1661], ["Si", 0.5, 0.25, 0.1661], ["Si", 0.75, 0.0, 0.1661], ["Si", 0.5, 0.75, 0.1661], ["Si", 0.75, 0.5, 0.1661], ["Si", 0.125, 0.125, 0.1246], ["Si", 0.375, 0.375, 0.1246], ["Si", 0.125, 0.625, 0.1246], ["Si", 0.375, 0.875, 0.1246], ["Si", 0.625, 0.125, 0.1246], ["Si", 0.875, 0.375, 0.1246], ["Si", 0.625, 0.625, 0.1246], ["Si", 0.875, 0.875, 0.1246], ["Si", 0.002, 0.9977, 0.0821], ["Si", 0.2539, 0.2528, 0.084], ["Si", 0.0046, 0.4944, 0.083], ["Si", 0.2524, 0.7543, 0.0828], ["Si", 0.5011, 0.9981, 0.0825], ["Si", 0.7484, 0.2552, 0.0805], ["Si", 0.5032, 0.4955, 0.0808], ["Si", 0.7559, 0.7483, 0.0833], ["Si", 0.1435, 0.384, 0.0409], ["Si", 0.3765, 0.1296, 0.0428], ["Si", 0.1359, 0.8828, 0.0391], ["Si", 0.3784, 0.6289, 0.0423], ["Si", 0.6308, 0.3813, 0.0334], ["Si", 0.8831, 0.1305, 0.0413], ["Si", 0.637, 0.8782, 0.0419], ["Si", 0.88, 0.6189, 0.0426], ["Si", 0.0315, 0.242, 0.0038], ["Si", 0.2376, 0.0371, 0.9966], ["Si", 0.0214, 0.7326, 0.0051], ["Si", 0.2375, 0.5391, 0.9958], ["Si", 0.5118, 0.2291, 0.9974], ["Si", 0.7341, 0.0314, 0.0005], ["Si", 0.5312, 0.7293, 0.0048], ["Si", 0.7483, 0.5314, 0.9913], ["O", 0.3564, 0.2194, 0.5256], ["O", 0.2395, 0.3085, 0.7942], ["O", 0.8517, 0.579, 0.7722], ["Hf", 0.671, 0.7423, 0.6605], ["O", 0.4126, 0.0586, 0.606], ["Hf", 0.1422, 0.4661, 0.8301], ["O", 0.5902, 0.787, 0.7728], ["O", 0.9202, 0.7139, 0.8849], ["O", 0.4948, 0.2472, 0.7605], ["O", 0.4995, 0.9274, 0.8893], ["Hf", 0.4129, 0.3856, 0.7956], ["O", 0.8407, 0.6806, 0.6522], ["O", 0.9788, 0.021, 0.6772], ["O", 0.4883, 0.6962, 0.8817], ["O", 0.082, 0.6413, 0.8192], ["O", 0.2529, 0.5399, 0.766], ["O", 0.9677, 0.9585, 0.4599], ["Hf", 0.2711, 0.9141, 0.791], ["O", 0.089, 0.9304, 0.5961], ["Hf", 0.9069, 0.9274, 0.5938], ["Hf", 0.4411, 0.4575, 0.6564], ["O", 0.4218, 0.3701, 0.606], ["Hf", 0.4206, 0.091, 0.9127], ["Hf", 0.1859, 0.4626, 0.7159], ["O", 0.9205, 0.8542, 0.8068], ["O", 0.122, 0.6344, 0.9854], ["O", 0.0171, 0.2176, 0.9031], ["O", 0.4816, 0.5498, 0.7672], ["Al", 0.4624, 0.235, 0.709], ["Hf", 0.5837, 0.1267, 0.8044], ["O", 0.7595, 0.0504, 0.5028], ["O", 0.6862, 0.6879, 0.8342], ["O", 0.3454, 0.3475, 0.6995], ["O", 0.7685, 0.8012, 0.4624], ["O", 0.7999, 0.3538, 0.7368], ["Hf", 0.0919, 0.2047, 0.7718], ["O", 0.933, 0.8015, 0.972], ["O", 0.0515, 0.9126, 0.9061], ["O", 0.7001, 0.8668, 0.7057], ["O", 0.8839, 0.8621, 0.5408], ["O", 0.597, 0.1476, 0.8859], ["Hf", 0.1006, 0.7618, 0.8693], ["O", 0.4908, 0.0836, 0.6931], ["O", 0.3722, 0.763, 0.8096], ["O", 0.1897, 0.0488, 0.7508], ["O", 0.6232, 0.1277, 0.9911], ["O", 0.7736, 0.3053, 0.45], ["Hf", 0.6603, 0.6139, 0.7753], ["Hf", 0.5887, 0.0285, 0.6383], ["O", 0.4498, 0.2312, 0.9524], ["O", 0.5707, 0.3332, 0.6805], ["Hf", 0.8227, 0.3838, 0.7964], ["O", 0.9735, 0.4727, 0.4612], ["O", 0.2942, 0.94, 0.5319], ["Hf", 0.988, 0.7221, 0.7711], ["O", 0.804, 0.4707, 0.8655], ["O", 0.23, 0.673, 0.893], ["O", 0.3089, 0.2707, 0.4465], ["Hf", 0.2667, 0.9325, 0.5903], ["O", 0.3121, 0.0081, 0.9548], ["O", 0.6337, 0.6303, 0.9877], ["Hf", 0.5486, 0.8224, 0.8339], ["Al", 0.3651, 0.6645, 0.7663], ["O", 0.7548, 0.2157, 0.8172], ["Hf", 0.4598, 0.2195, 0.5738], ["O", 0.4979, 0.2762, 0.8351], ["O", 0.3109, 0.5061, 0.9542], ["O", 0.7389, 0.1106, 0.6723], ["O", 0.8488, 0.0209, 0.8788], ["O", 0.5366, 0.4559, 0.9006], ["O", 0.6719, 0.0509, 0.7534], ["Hf", 0.8728, 0.8652, 0.9206], ["O", 0.8682, 0.0943, 0.5844], ["O", 0.6284, 0.1594, 0.5976], ["O", 0.2915, 0.5667, 0.6736], ["Hf", 0.5363, 0.9206, 0.7306], ["Hf", 0.1061, 0.932, 0.7081], ["Al", 0.775, 0.6356, 0.8784], ["Hf", 0.7571, 0.1741, 0.5444], ["O", 0.4354, 0.0287, 0.4602], ["O", 0.5859, 0.2508, 0.5271], ["O", 0.9444, 0.8367, 0.7236], ["O", 0.5936, 0.159, 0.4299], ["O", 0.1566, 0.8068, 0.7577], ["O", 0.6496, 0.445, 0.8071], ["O", 0.7083, 0.7663, 0.9107], ["Hf", 0.4635, 0.2534, 0.4782], ["O", 0.6692, 0.97, 0.8274], ["O", 0.6947, 0.6155, 0.7122], ["O", 0.0915, 0.3096, 0.7223], ["O", 0.6274, 0.6197, 0.4322], ["O", 0.1255, 0.1353, 0.9848], ["O", 0.336, 0.7745, 0.6046], ["Hf", 0.8322, 0.9986, 0.7135], ["O", 0.0678, 0.4556, 0.8825], ["O", 0.128, 0.6307, 0.4307], ["O", 0.0063, 0.3609, 0.8023], ["O", 0.5027, 0.4238, 0.459], ["Al", 0.3269, 0.9314, 0.4821], ["O", 0.773, 0.2714, 0.9103], ["Hf", 0.6401, 0.3479, 0.8717], ["O", 0.8092, 0.5145, 0.9461], ["Al", 0.5481, 0.7978, 0.9184], ["O", 0.2809, 0.1284, 0.8784], ["O", 0.7689, 0.0074, 0.9505], ["O", 0.4483, 0.9913, 0.7877], ["Al", 0.7436, 0.1135, 0.9074], ["O", 0.2266, 0.8782, 0.6683], ["O", 0.5079, 0.8646, 0.6659], ["Hf", 0.8653, 0.5577, 0.6949], ["Hf", 0.7477, 0.2911, 0.684], ["O", 0.1817, 0.9111, 0.8413], ["O", 0.7141, 0.8935, 0.6225], ["O", 0.0316, 0.1076, 0.8251], ["Hf", 0.3575, 0.7475, 0.6632], ["O", 0.4752, 0.7909, 0.9641], ["O", 0.5216, 0.6244, 0.6503], ["O", 0.3274, 0.4745, 0.8457], ["O", 0.2861, 0.8112, 0.4526], ["Al", 0.8435, 0.9154, 0.492], ["Hf", 0.929, 0.3787, 0.9154], ["Hf", 0.1039, 0.0807, 0.881], ["O", 0.1273, 0.1171, 0.4287], ["O", 0.8621, 0.3155, 0.5295], ["Al", 0.8751, 0.3709, 0.4821], ["O", 0.0392, 0.5798, 0.7169], ["Hf", 0.857, 0.0234, 0.8155], ["Hf", 0.377, 0.5575, 0.8994], ["O", 0.3878, 0.7819, 0.7284], ["O", 0.9662, 0.3352, 0.9726], ["O", 0.9234, 0.0917, 0.758], ["O", 0.8413, 0.417, 0.6574]]}, "structure_after_r2scan": {"lattice_angstrom": [[10.88, 0.0, 0.0], [0.0, 10.88, 0.0], [0.0, 0.0, 32.755]], "sites_fractional": [["Si", 0.0191, 0.0144, 0.4169], ["Si", 0.2249, 0.2218, 0.4107], ["Si", 0.0237, 0.5263, 0.4179], ["Si", 0.2284, 0.7316, 0.4142], ["Si", 0.5067, 0.0346, 0.4141], ["Si", 0.7207, 0.2354, 0.4106], ["Si", 0.5301, 0.5063, 0.4193], ["Si", 0.7225, 0.7301, 0.4207], ["Si", 0.1198, 0.377, 0.3754], ["Si", 0.3668, 0.1229, 0.3686], ["Si", 0.121, 0.8732, 0.3734], ["Si", 0.3769, 0.616, 0.3788], ["Si", 0.6237, 0.3793, 0.3701], ["Si", 0.8698, 0.1178, 0.3759], ["Si", 0.6185, 0.8751, 0.3787], ["Si", 0.8716, 0.6288, 0.378], ["Si", 0.9944, 0.2494, 0.3336], ["Si", 0.2457, 0.9924, 0.3302], ["Si", 0.9948, 0.7484, 0.3328], ["Si", 0.2514, 0.4975, 0.3337], ["Si", 0.4976, 0.251, 0.3305], ["Si", 0.7463, 0.9946, 0.3335], ["Si", 0.4953, 0.7484, 0.3349], ["Si", 0.7554, 0.5037, 0.3321], ["Si", 0.125, 0.125, 0.2906], ["Si", 0.375, 0.375, 0.2906], ["Si", 0.125, 0.625, 0.2906], ["Si", 0.375, 0.875, 0.2906], ["Si", 0.625, 0.125, 0.2906], ["Si", 0.875, 0.375, 0.2906], ["Si", 0.625, 0.625, 0.2906], ["Si", 0.875, 0.875, 0.2906], ["Si", 0.0, 0.0, 0.2491], ["Si", 0.25, 0.25, 0.2491], ["Si", 0.0, 0.5, 0.2491], ["Si", 0.25, 0.75, 0.2491], ["Si", 0.5, 0.0, 0.2491], ["Si", 0.75, 0.25, 0.2491], ["Si", 0.5, 0.5, 0.2491], ["Si", 0.75, 0.75, 0.2491], ["Si", 0.125, 0.375, 0.2076], ["Si", 0.375, 0.125, 0.2076], ["Si", 0.125, 0.875, 0.2076], ["Si", 0.375, 0.625, 0.2076], ["Si", 0.625, 0.375, 0.2076], ["Si", 0.875, 0.125, 0.2076], ["Si", 0.625, 0.875, 0.2076], ["Si", 0.875, 0.625, 0.2076], ["Si", 0.0, 0.25, 0.1661], ["Si", 0.25, 0.0, 0.1661], ["Si", 0.0, 0.75, 0.1661], ["Si", 0.25, 0.5, 0.1661], ["Si", 0.5, 0.25, 0.1661], ["Si", 0.75, 0.0, 0.1661], ["Si", 0.5, 0.75, 0.1661], ["Si", 0.75, 0.5, 0.1661], ["Si", 0.125, 0.125, 0.1246], ["Si", 0.375, 0.375, 0.1246], ["Si", 0.125, 0.625, 0.1246], ["Si", 0.375, 0.875, 0.1246], ["Si", 0.625, 0.125, 0.1246], ["Si", 0.875, 0.375, 0.1246], ["Si", 0.625, 0.625, 0.1246], ["Si", 0.875, 0.875, 0.1246], ["Si", 0.0003, 0.9994, 0.0821], ["Si", 0.2552, 0.2492, 0.0834], ["Si", 0.0012, 0.4949, 0.083], ["Si", 0.2498, 0.7563, 0.0831], ["Si", 0.4995, 0.9985, 0.0834], ["Si", 0.7445, 0.2583, 0.0801], ["Si", 0.502, 0.4972, 0.0802], ["Si", 0.7585, 0.744, 0.0838], ["Si", 0.1425, 0.3844, 0.0425], ["Si", 0.3726, 0.1197, 0.0406], ["Si", 0.13, 0.88, 0.0388], ["Si", 0.376, 0.6327, 0.0428], ["Si", 0.6226, 0.3807, 0.0306], ["Si", 0.8788, 0.1331, 0.0419], ["Si", 0.6385, 0.8777, 0.0455], ["Si", 0.8726, 0.6118, 0.0402], ["Si", 0.0269, 0.2471, 0.0058], ["Si", 0.2244, 0.0327, 0.9945], ["Si", 0.0214, 0.7234, 0.0064], ["Si", 0.2388, 0.5347, 0.9982], ["Si", 0.5097, 0.2179, 0.9969], ["Si", 0.7335, 0.025, 0.0033], ["Si", 0.524, 0.7441, 0.007], ["Si", 0.7286, 0.5381, 0.9874], ["O", 0.3619, 0.2051, 0.527], ["O", 0.2535, 0.2843, 0.7959], ["O", 0.8596, 0.5581, 0.7748], ["Hf", 0.6872, 0.714, 0.6622], ["O", 0.4221, 0.0335, 0.6067], ["Hf", 0.1599, 0.44, 0.8289], ["O", 0.6087, 0.7629, 0.7769], ["O", 0.9206, 0.684, 0.8885], ["O", 0.5039, 0.2218, 0.7605], ["O", 0.499, 0.9042, 0.8885], ["Hf", 0.4336, 0.3585, 0.7984], ["O", 0.8519, 0.6437, 0.6568], ["O", 0.9993, 0.0082, 0.684], ["O", 0.4888, 0.6704, 0.8906], ["O", 0.0893, 0.6135, 0.8202], ["O", 0.2601, 0.5186, 0.7665], ["O", 0.9727, 0.9541, 0.4586], ["Hf", 0.285, 0.8899, 0.7956], ["O", 0.0981, 0.9098, 0.5982], ["Hf", 0.9157, 0.9092, 0.5913], ["Hf", 0.4515, 0.4325, 0.6572], ["O", 0.4334, 0.3447, 0.6075], ["Hf", 0.4269, 0.0675, 0.9132], ["Hf", 0.1967, 0.44, 0.7164], ["O", 0.9378, 0.8298, 0.8108], ["O", 0.1246, 0.6292, 0.9856], ["O", 0.0405, 0.1822, 0.9051], ["O", 0.4899, 0.5253, 0.7695], ["Al", 0.47, 0.2092, 0.7091], ["Hf", 0.596, 0.0966, 0.8027], ["O", 0.7655, 0.0379, 0.5031], ["O", 0.6889, 0.646, 0.8399], ["O", 0.354, 0.3226, 0.6997], ["O", 0.7705, 0.7941, 0.4616], ["O", 0.8055, 0.3399, 0.7399], ["Hf", 0.1046, 0.1806, 0.7751], ["O", 0.9313, 0.787, 0.9728], ["O", 0.0527, 0.8831, 0.9061], ["O", 0.7154, 0.8405, 0.7072], ["O", 0.8945, 0.8472, 0.5382], ["O", 0.6036, 0.1261, 0.8937], ["Hf", 0.0999, 0.7306, 0.8711], ["O", 0.5042, 0.0584, 0.6933], ["O", 0.39, 0.7395, 0.8116], ["O", 0.2018, 0.0234, 0.755], ["O", 0.6246, 0.1197, 0.9887], ["O", 0.776, 0.3, 0.4506], ["Hf", 0.6673, 0.5872, 0.7784], ["Hf", 0.6034, 0.0034, 0.6388], ["O", 0.4406, 0.2108, 0.9525], ["O", 0.5807, 0.3084, 0.6818], ["Hf", 0.8321, 0.3593, 0.8017], ["O", 0.9753, 0.4669, 0.4607], ["O", 0.3058, 0.9228, 0.5329], ["Hf", 0.9999, 0.6975, 0.7732], ["O", 0.8196, 0.4328, 0.8647], ["O", 0.2314, 0.639, 0.8921], ["O", 0.31, 0.264, 0.4483], ["Hf", 0.2767, 0.9109, 0.5908], ["O", 0.2675, 0.0082, 0.946], ["O", 0.6169, 0.6432, 0.9837], ["Hf", 0.5706, 0.7932, 0.8392], ["Al", 0.3746, 0.6408, 0.7683], ["O", 0.7669, 0.1889, 0.8195], ["Hf", 0.4679, 0.1961, 0.5739], ["O", 0.5137, 0.2407, 0.8361], ["O", 0.3149, 0.4931, 0.9575], ["O", 0.7538, 0.083, 0.6737], ["O", 0.8501, 0.0015, 0.8827], ["O", 0.54, 0.4233, 0.9007], ["O", 0.6832, 0.0279, 0.7527], ["Hf", 0.873, 0.8441, 0.9212], ["O", 0.8784, 0.0763, 0.5835], ["O", 0.6383, 0.1325, 0.5976], ["O", 0.3008, 0.5427, 0.6735], ["Hf", 0.5494, 0.891, 0.7316], ["Hf", 0.1236, 0.9085, 0.7115], ["Al", 0.7759, 0.5997, 0.8881], ["Hf", 0.7651, 0.161, 0.5441], ["O", 0.4393, 0.0233, 0.4606], ["O", 0.5915, 0.2338, 0.5281], ["O", 0.9599, 0.8165, 0.7267], ["O", 0.5947, 0.1566, 0.4299], ["O", 0.1738, 0.7811, 0.7614], ["O", 0.6516, 0.4133, 0.809], ["O", 0.7039, 0.7617, 0.908], ["Hf", 0.4656, 0.247, 0.4782], ["O", 0.6807, 0.9453, 0.8286], ["O", 0.7002, 0.591, 0.7155], ["O", 0.1042, 0.2866, 0.7257], ["O", 0.6259, 0.6174, 0.4325], ["O", 0.1171, 0.1375, 0.988], ["O", 0.3472, 0.7531, 0.6052], ["Hf", 0.8474, 0.9743, 0.7165], ["O", 0.0904, 0.4231, 0.8817], ["O", 0.1263, 0.6311, 0.4305], ["O", 0.0157, 0.3324, 0.8046], ["O", 0.5049, 0.4182, 0.4591], ["Al", 0.3352, 0.9217, 0.4826], ["O", 0.7881, 0.2453, 0.9127], ["Hf", 0.6488, 0.3147, 0.8745], ["O", 0.7767, 0.5253, 0.9395], ["Al", 0.547, 0.7837, 0.923], ["O", 0.3065, 0.1009, 0.8717], ["O", 0.775, 0.986, 0.9552], ["O", 0.4588, 0.9687, 0.7859], ["Al", 0.7492, 0.0904, 0.9135], ["O", 0.2423, 0.8534, 0.6714], ["O", 0.523, 0.8384, 0.6667], ["Hf", 0.8701, 0.5223, 0.701], ["Hf", 0.7558, 0.2623, 0.6883], ["O", 0.1963, 0.8796, 0.8461], ["O", 0.7318, 0.8665, 0.6235], ["O", 0.0506, 0.0775, 0.8302], ["Hf", 0.3719, 0.7223, 0.6631], ["O", 0.4764, 0.8249, 0.9677], ["O", 0.5351, 0.5977, 0.6514], ["O", 0.3427, 0.4496, 0.8459], ["O", 0.2878, 0.8067, 0.4524], ["Al", 0.8505, 0.9054, 0.4899], ["Hf", 0.953, 0.3369, 0.9115], ["Hf", 0.1367, 0.0427, 0.8865], ["O", 0.1248, 0.1196, 0.428], ["O", 0.8677, 0.3031, 0.5293], ["Al", 0.8808, 0.3628, 0.4822], ["O", 0.046, 0.5543, 0.72], ["Hf", 0.8777, 0.0026, 0.821], ["Hf", 0.3813, 0.5291, 0.902], ["O", 0.407, 0.751, 0.7291], ["O", 0.9713, 0.3364, 0.9702], ["O", 0.9309, 0.0719, 0.7627], ["O", 0.848, 0.3852, 0.6611]]}, "definitions": "The barrier for holes is the channel's valence edge less the insulator's, and that for electrons is the insulator's conduction edge less the channel's. By our own rule, the glass's valence edge passes over one filled level for every 20 anions, which in oxides usually puts it 0.2 to 0.7 eV under the highest, and with nitrogen can put it further. Its conduction edge passes over up to as many empty levels that are spread over fewer than ten atoms.", "run_times": ["r²SCAN and HSE06 on the channel's crystal in our DFT code (8 atoms): 26 s on 16 vCPUs (Intel Xeon).", "melt, quench and vibrations of the glass with PET-MAD, 6 runs (116 atoms): 1,861 to 2,797 s each on 4 vCPUs (AMD EPYC).", "r²SCAN relaxation of the glass in our DFT code, 6 runs (116 atoms): 190 to 754 s each on 16 vCPUs (AMD EPYC, Intel Xeon).", "levels of the glass in our DFT code, once with HSE06 and twice with dielectric-dependent PBE0, 6 runs (116 atoms): 586 to 992 s each on 16 vCPUs (AMD EPYC, Intel Xeon).", "melt and quench of the insulator on the channel with PET-MAD, 10 runs (220 atoms): 647 to 1,498 s each on 16 vCPUs (AMD EPYC, Intel Xeon).", "r²SCAN relaxation of the stack in our DFT code, 10 runs (220 atoms): 122 to 274 s each on 16 vCPUs (AMD EPYC, Intel Xeon)."]}